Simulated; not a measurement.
{"formula": "TeSO4", "space_group": "Ima2", "property": "shifts of the vibrations at Γ with pressure", "method": {"name": "harmonic modes at Γ, from force constants by perturbation theory in r²SCAN, in cells with 2% less and more volume, with the shape and atoms relaxed", "program": "The DFT code, with our own scripts for the modes and their slopes", "known_error": "In our tests on 14 insulators without moments, half of 62 measured slopes, all under 10 cm⁻¹ per GPa, were met within 0.4, and nine in ten within 1.1."}, "notes": ["A Grüneisen parameter is −d ln ν/d ln V, and a slope is that times the frequency over the bulk modulus, both at zero pressure and 0 K.", "A line whose frequency is imaginary or zero is given no shift.", "In our tests, two codes' Grüneisen parameters differed by up to 0.15 for lines above 170 cm⁻¹, and mostly by up to 0.4 for those from 90 to 150, and none under 90 was compared. For a line near 90 cm⁻¹ that pressure softens fast, they were −5.9 and −4.4.", "Polar modes are taken at their transverse frequencies.", "A negative frequency is an imaginary one.", "The values leave out spin–orbit coupling.", "The remaining notes are on the crystal's structure and ground state.", "The gap in r²SCAN is typically 20 to 30% too narrow, by our tests.", "With spin–orbit coupling a gap in r²SCAN is usually too narrow, so it needn't be nearer the real one than the gap without."], "caution": "Some of these results are doubtful; see the notes after them.", "values": {"highest_mode_slope_cm-1_per_GPa": 7.0, "highest_mode_gruneisen_parameter": 0.21, "least_gruneisen_parameter_of_modes_from_50_cm-1": -0.02, "modes": [{"frequency_cm-1": -48, "symmetry": "B1", "allowed_in": "Raman and infrared", "gruneisen_parameter": null, "slope_cm-1_per_GPa": null, "kinetic_energy_and_motion": "O 79%, S 15%; turns SO₃ groups"}, {"frequency_cm-1": 51, "symmetry": "A2", "allowed_in": "Raman", "gruneisen_parameter": 8.6, "slope_cm-1_per_GPa": 14.9, "kinetic_energy_and_motion": "O 62%, Te 28%"}, {"frequency_cm-1": 84, "symmetry": "A2", "allowed_in": "Raman", "gruneisen_parameter": 1.4, "slope_cm-1_per_GPa": 3.9, "kinetic_energy_and_motion": "Te 39%, O 36%, S 25%"}, {"frequency_cm-1": 116, "symmetry": "B2", "allowed_in": "Raman and infrared", "gruneisen_parameter": 0.1, "slope_cm-1_per_GPa": 0.4, "kinetic_energy_and_motion": "O 50%, S 40%; shifts SO₃ groups"}, {"frequency_cm-1": 125, "symmetry": "B1", "allowed_in": "Raman and infrared", "gruneisen_parameter": 1.2, "slope_cm-1_per_GPa": 5.3, "kinetic_energy_and_motion": "O 72%, Te 26%"}, {"frequency_cm-1": 130, "symmetry": "B2", "allowed_in": "Raman and infrared", "gruneisen_parameter": 0.8, "slope_cm-1_per_GPa": 3.6, "kinetic_energy_and_motion": "O 59%, Te 32%"}, {"frequency_cm-1": 131, "symmetry": "A1", "allowed_in": "Raman and infrared", "gruneisen_parameter": 1.9, "slope_cm-1_per_GPa": 8.6, "kinetic_energy_and_motion": "O 65%, S 18%, Te 17%; shifts SO₃ groups"}, {"frequency_cm-1": 135, "symmetry": "A2", "allowed_in": "Raman", "gruneisen_parameter": 1.1, "slope_cm-1_per_GPa": 5.0, "kinetic_energy_and_motion": "O 75%, Te 25%; turns SO₃ groups"}, {"frequency_cm-1": 143, "symmetry": "A1", "allowed_in": "Raman and infrared", "gruneisen_parameter": 0.4, "slope_cm-1_per_GPa": 1.7, "kinetic_energy_and_motion": "Te 38%, O 35%, S 27%"}, {"frequency_cm-1": 149, "symmetry": "A2", "allowed_in": "Raman", "gruneisen_parameter": 1.0, "slope_cm-1_per_GPa": 5.1, "kinetic_energy_and_motion": "O 94%"}, {"frequency_cm-1": 181, "symmetry": "B2", "allowed_in": "Raman and infrared", "gruneisen_parameter": 0.22, "slope_cm-1_per_GPa": 1.4, "kinetic_energy_and_motion": "Te 57%, O 31%"}, {"frequency_cm-1": 201, "symmetry": "A1", "allowed_in": "Raman and infrared", "gruneisen_parameter": 0.95, "slope_cm-1_per_GPa": 6.5, "kinetic_energy_and_motion": "Te 54%, O 30%, S 16%"}, {"frequency_cm-1": 202, "symmetry": "B1", "allowed_in": "Raman and infrared", "gruneisen_parameter": 0.39, "slope_cm-1_per_GPa": 2.7, "kinetic_energy_and_motion": "O 92%; turns SO₃ groups"}, {"frequency_cm-1": 247, "symmetry": "B2", "allowed_in": "Raman and infrared", "gruneisen_parameter": -0.02, "slope_cm-1_per_GPa": -0.2, "kinetic_energy_and_motion": "O 57%, Te 35%; turns SO₃ groups"}, {"frequency_cm-1": 257, "symmetry": "A1", "allowed_in": "Raman and infrared", "gruneisen_parameter": 0.22, "slope_cm-1_per_GPa": 1.9, "kinetic_energy_and_motion": "O 73%; turns SO₃ groups"}, {"frequency_cm-1": 289, "symmetry": "A2", "allowed_in": "Raman", "gruneisen_parameter": 0.04, "slope_cm-1_per_GPa": 0.4, "kinetic_energy_and_motion": "O 100%"}, {"frequency_cm-1": 305, "symmetry": "B1", "allowed_in": "Raman and infrared", "gruneisen_parameter": 0.51, "slope_cm-1_per_GPa": 5.3, "kinetic_energy_and_motion": "O 98%"}, {"frequency_cm-1": 420, "symmetry": "A1", "allowed_in": "Raman and infrared", "gruneisen_parameter": 0.93, "slope_cm-1_per_GPa": 13.2, "kinetic_energy_and_motion": "O 84%, Te 16%"}, {"frequency_cm-1": 421, "symmetry": "B1", "allowed_in": "Raman and infrared", "gruneisen_parameter": 0.2, "slope_cm-1_per_GPa": 2.9, "kinetic_energy_and_motion": "O 86%; bends SO₃ groups"}, {"frequency_cm-1": 460, "symmetry": "A2", "allowed_in": "Raman", "gruneisen_parameter": 0.13, "slope_cm-1_per_GPa": 2.1, "kinetic_energy_and_motion": "O 89%; bends SO₃ groups"}, {"frequency_cm-1": 461, "symmetry": "B2", "allowed_in": "Raman and infrared", "gruneisen_parameter": 0.94, "slope_cm-1_per_GPa": 14.8, "kinetic_energy_and_motion": "O 97%"}, {"frequency_cm-1": 483, "symmetry": "B2", "allowed_in": "Raman and infrared", "gruneisen_parameter": 0.43, "slope_cm-1_per_GPa": 7.1, "kinetic_energy_and_motion": "O 78%, S 21%; bends SO₃ groups"}, {"frequency_cm-1": 484, "symmetry": "A1", "allowed_in": "Raman and infrared", "gruneisen_parameter": 0.24, "slope_cm-1_per_GPa": 4.0, "kinetic_energy_and_motion": "O 87%; bends SO₃ groups"}, {"frequency_cm-1": 596, "symmetry": "A1", "allowed_in": "Raman and infrared", "gruneisen_parameter": 0.09, "slope_cm-1_per_GPa": 1.8, "kinetic_energy_and_motion": "O 73%, S 24%; bends SO₃ groups"}, {"frequency_cm-1": 617, "symmetry": "B2", "allowed_in": "Raman and infrared", "gruneisen_parameter": 0.17, "slope_cm-1_per_GPa": 3.6, "kinetic_energy_and_motion": "O 63%, S 37%; bends SO₃ groups"}, {"frequency_cm-1": 638, "symmetry": "A1", "allowed_in": "Raman and infrared", "gruneisen_parameter": 0.18, "slope_cm-1_per_GPa": 3.9, "kinetic_energy_and_motion": "O 85%; stretches Te–O"}, {"frequency_cm-1": 701, "symmetry": "A2", "allowed_in": "Raman", "gruneisen_parameter": 0.05, "slope_cm-1_per_GPa": 1.1, "kinetic_energy_and_motion": "S 52%, O 44%; stretches S–O antisymmetrically"}, {"frequency_cm-1": 707, "symmetry": "B1", "allowed_in": "Raman and infrared", "gruneisen_parameter": 0.09, "slope_cm-1_per_GPa": 2.2, "kinetic_energy_and_motion": "S 51%, O 46%; stretches S–O antisymmetrically"}, {"frequency_cm-1": 708, "symmetry": "B2", "allowed_in": "Raman and infrared", "gruneisen_parameter": 0.46, "slope_cm-1_per_GPa": 11.0, "kinetic_energy_and_motion": "O 91%; stretches Te–O"}, {"frequency_cm-1": 868, "symmetry": "A1", "allowed_in": "Raman and infrared", "gruneisen_parameter": 0.17, "slope_cm-1_per_GPa": 5.0, "kinetic_energy_and_motion": "O 67%, S 33%; stretches S–O antisymmetrically"}, {"frequency_cm-1": 916, "symmetry": "B2", "allowed_in": "Raman and infrared", "gruneisen_parameter": 0.07, "slope_cm-1_per_GPa": 2.1, "kinetic_energy_and_motion": "O 76%, S 23%; stretches S–O"}, {"frequency_cm-1": 951, "symmetry": "B2", "allowed_in": "Raman and infrared", "gruneisen_parameter": 0.17, "slope_cm-1_per_GPa": 5.7, "kinetic_energy_and_motion": "O 70%, S 29%; stretches S–O"}, {"frequency_cm-1": 966, "symmetry": "A1", "allowed_in": "Raman and infrared", "gruneisen_parameter": 0.21, "slope_cm-1_per_GPa": 7.0, "kinetic_energy_and_motion": "O 73%, S 27%; stretches S–O"}], "bulk_modulus_GPa": 29, "percent_change_of_axes_for_1_percent_of_volume": {"a": 0.08, "b": 0.32, "c": 0.6}}, "structure": {"cell": {"a": 6.582, "b": 12.259, "c": 4.478}, "sites": [["Te", "4b", 0.25, 0.1373, 0], ["S", "4b", 0.25, 0.6253, 0.2722], ["O", "4b", 0.25, 0.2012, 0.6138], ["O", "4b", 0.25, 0.5056, 0.1798], ["O", "8c", 0.072, 0.636, 0.5011]], "relaxed_in": "r²SCAN", "starting_structure": "a guess, made by putting other elements into another crystal's structure, and relaxing or resizing it with learned potentials"}, "ground_state": {"method": "r²SCAN", "program": "dft", "energy_above_hull_meV_per_atom": 92, "magnetic_order": "none"}, "notes_on_the_results": {"notes": ["The lowest frequency is too near zero to tell whether the crystal would distort, since for such a vibration a real one under 60 cm⁻¹ can't be told from an imaginary one.", "Its harmonic spectrum, by frozen waves, has a mode of 48i cm⁻¹ at Γ, so the crystal may distort at 0 K, and all of this is for the undistorted structure."]}, "run_times": {"this_property": ["r²SCAN relaxation in a fixed cell, 6 runs (12 atoms, 240 k-points): from 8 s (2 steps) to 27 s (7 steps) on 16 vCPUs (AMD EPYC), summing to 92 s.", "r²SCAN DFPT Γ-point phonons with their ground state, 3 runs (12 atoms, 48 k-points): 15 to 42 s each on 16 vCPUs, summing to 73 s.", "Together these used 44 vCPU-minutes."]}}